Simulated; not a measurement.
{"material": "amorphous SiO₂/largely crystalline HfO₂ with an oxide layer of Th, at 3.6×10¹⁴ cations/cm²", "family": "thinner and thicker dipole layers between amorphous silica and largely crystalline hafnia", "design": {"dopant": "Th", "codopant": null, "share": 50, "cations": 4}, "added_cations_1e14_per_cm2": {"Th": 3.63}, "method": "Learned potentials made this structure. NEP89 quenched the two films, and PET-MAD relaxed them, and then, with every mass set to 25 u, melted the middle of the stack at 5000 K, held it at 3200 K for 4.5 ps, cooled it to 1400 K in 9 ps and then to 100 K, and relaxed it. r²SCAN at 500 eV (PAW, Γ point, dipole correction) then relaxed it for up to 12 steps, towards 0.12 eV/Å. Atoms tagged 0 stayed where the potentials put them, and those tagged 2 moved as one body. The undoped stacks' and crystalline oxides' values were calculated beforehand in the DFT code, with the same PAW files. A threshold shift is the vacuum step of a blank, which is the same stack with a layer of HfO₂, less this stack's. The blank's layer has as many cations as this one. What HSE06 adds to the blank is taken from a blank with eight. No cell was tested for whether bonds still join the silica to the hafnia.", "check_against_measurements": "At this dose the method failed its check. With La, Al and Y, mean shifts from the blank were 0.165 V off, where predicting no shift gives 0.166, though the three came out in the measured order. From the stack with no layer, which wasn't the check's zero, they were 0.05 V off. The measured values were interpolated or scaled from other doses, and the other elements and quantities are unchecked at this one. No measured shift was compared for Th.", "limits": "There is no silicon channel, gate metal or fixed charge, and the layer was put at the interface by hand. The potentials have no explicit long-range electrostatics. PET-MAD's energies favour large dipoles more than r²SCAN's do, so it probably exaggerates differences between layers. The slab's free faces can set its gap. The melt's height is fixed by an assumed volume for each oxide, which the added thickness mostly repeats.", "note": "This is one small glass. Its step scatters from glass to glass by 0.6 to 1.2 V, depending on the layer, so only the mean of many is a prediction. A state's shares are as the DFT code divides it among the atoms, and another division would give other shares.", "zero_of_the_shifts": "The blank only adds HfO₂ to HfO₂, which should shift nothing, yet its vacuum step lies 0.21 ± 0.05 V from that of the stack with no layer, for an unknown cause. So the zero of these shifts is unsure by about that much, and those from the blank were mostly more negative than the measured ones.", "threshold_shift_of_all_cells_V": {"mean": -0.391, "standard_error": 0.071, "cells": 128, "mean_from_the_stack_with_no_layer": -0.178}, "r2SCAN": {"vacuum_step_hafnia_less_silica_eV": -1.316, "slab_gap_eV": 4.048, "highest_filled_state_shares": {"Si": 0.0, "O": 0.94, "Hf": 0.04, "Th": 0.01}, "lowest_empty_state_shares": {"Si": 0.01, "O": 0.47, "Hf": 0.22, "Th": 0.3}, "threshold_shift_V": 0.304, "largest_force_left_eV_per_angstrom": 1.322, "dopants": {"Th": {"effective_coordination_number": 5.59, "oxygen_bond_angstrom": 2.31, "share_of_its_oxygens_on_Si": 0.15, "share_of_its_oxygens_on_Hf": 0.8}}, "Si_O_Si_bridges": 45, "oxygens_on_one_Si": 6, "O_O_bonds": 0}, "structure_from_the_learned_potentials": {"cell_angstrom": [10.5, 10.5, 28.0], "elements": "Si O Si Si Si O O O O Si O O Si O O O O O Si O O Si O O Si Si O Si O Si O O O O Si O O Si O Si O O O Si Si O Si Si Si O Si O O O Si O O O O O O O O Si O O O O O Si O O Hf O Hf O O O O O O Hf O O O Hf Hf O Hf O O Hf Hf Hf O O Hf O Hf O O Hf Hf Hf O Hf O O O Hf O O Hf Hf Hf O O O O O O Hf O O Hf O O O O O O O O O O Hf O O Hf Hf O O O O O Th O O O O O Th O Th O Th", "tags": "000010011100010000011100110110011101101110000110110000111001101111001000221212122212212122222111211121122122221122122121122111222221111112111111111111111111", "positions_angstrom": [[8.664, 9.329, 6.149], [10.185, 8.838, 6.088], [7.684, 6.596, 6.002], [7.259, 2.282, 8.428], [7.918, 8.574, 11.503], [2.057, 10.131, 6.07], [5.978, 1.662, 7.635], [2.681, 5.164, 11.305], [0.904, 1.527, 15.077], [2.751, 2.37, 9.01], [9.453, 3.037, 5.156], [3.985, 9.291, 7.546], [4.941, 5.082, 6.176], [9.822, 1.644, 11.017], [10.035, 4.465, 7.405], [1.264, 8.725, 8.134], [8.048, 9.364, 7.669], [1.68, 3.224, 8.202], [7.469, 8.053, 8.469], [4.409, 1.041, 11.574], [3.276, 7.633, 9.427], [3.94, 10.103, 11.078], [6.226, 5.941, 5.659], [8.746, 0.332, 5.539], [5.234, 4.359, 9.113], [4.217, 5.229, 11.784], [8.416, 2.32, 7.313], [8.255, 1.22, 11.15], [4.113, 3.193, 9.294], [5.539, 1.998, 6.089], [4.389, 0.881, 5.818], [0.503, 6.109, 12.381], [0.8, 7.938, 10.624], [7.655, 1.35, 9.66], [3.386, 0.126, 6.86], [1.962, 2.104, 10.385], [0.524, 4.901, 9.896], [2.026, 5.938, 6.023], [8.103, 10.169, 11.605], [5.11, 8.021, 12.938], [6.732, 3.725, 8.988], [6.88, 1.986, 5.166], [7.811, 8.13, 5.401], [4.512, 8.522, 8.847], [0.859, 4.606, 8.319], [7.411, 2.087, 12.21], [0.821, 1.989, 11.505], [1.22, 8.806, 6.513], [1.095, 4.941, 11.433], [5.164, 5.277, 10.462], [9.922, 4.499, 5.776], [8.8, 5.603, 5.38], [1.813, 5.718, 7.624], [5.887, 7.891, 8.328], [0.259, 7.723, 12.165], [0.711, 3.512, 12.215], [4.442, 6.53, 12.778], [4.932, 5.23, 7.779], [3.539, 5.602, 5.557], [2.48, 9.893, 10.348], [1.314, 0.894, 12.529], [0.9, 5.006, 5.259], [5.015, 9.555, 9.993], [1.898, 8.541, 9.615], [7.962, 8.063, 9.979], [9.148, 7.872, 12.254], [4.967, 3.49, 5.865], [1.839, 7.519, 5.77], [4.009, 9.069, 12.351], [8.409, 1.913, 5.742], [7.998, 6.759, 7.617], [3.024, 1.074, 8.103], [6.245, 5.177, 21.319], [7.357, 3.427, 21.028], [4.593, 10.431, 18.798], [10.078, 10.425, 20.831], [5.579, 4.969, 15.169], [7.688, 1.678, 22.842], [0.367, 3.453, 16.92], [4.879, 1.674, 22.794], [10.077, 3.42, 20.826], [3.581, 10.424, 22.417], [0.744, 7.136, 17.079], [2.109, 10.424, 21.025], [7.359, 10.429, 21.029], [2.008, 8.574, 17.41], [0.994, 1.674, 21.308], [5.589, 5.187, 19.133], [0.995, 8.674, 21.31], [2.437, 8.675, 22.84], [2.436, 1.677, 22.833], [8.833, 3.424, 22.415], [0.995, 5.173, 21.309], [9.928, 3.548, 18.742], [8.787, 1.841, 18.312], [8.466, 10.24, 17.038], [6.246, 8.678, 21.317], [8.627, 7.151, 16.895], [10.009, 6.862, 18.571], [8.796, 8.632, 19.031], [4.829, 10.427, 20.834], [4.771, 7.048, 18.705], [1.705, 10.36, 14.142], [8.832, 10.427, 22.417], [7.69, 5.175, 22.844], [0.242, 3.454, 14.903], [10.131, 1.675, 22.787], [4.88, 5.176, 22.793], [2.108, 6.924, 21.026], [6.243, 1.678, 21.318], [0.836, 10.316, 17.229], [3.339, 6.762, 17.327], [3.582, 6.923, 22.418], [3.579, 3.424, 22.417], [9.908, 10.409, 18.629], [10.076, 6.923, 20.827], [4.879, 8.674, 22.79], [6.04, 8.667, 19.233], [2.436, 5.174, 22.839], [0.915, 8.721, 13.231], [6.118, 1.478, 19.009], [8.835, 6.925, 22.418], [7.689, 8.681, 22.844], [3.627, 3.755, 17.182], [4.968, 3.326, 18.606], [6.028, 7.093, 17.148], [4.828, 6.925, 20.834], [10.131, 5.172, 22.783], [4.828, 3.425, 20.835], [2.108, 3.426, 21.022], [10.131, 8.67, 22.786], [3.489, 0.125, 17.076], [3.614, 1.759, 18.993], [5.904, 10.056, 17.181], [2.689, 8.969, 15.422], [4.613, 10.012, 15.477], [0.649, 5.172, 19.221], [7.357, 6.928, 21.034], [7.131, 1.319, 17.168], [7.425, 8.566, 17.611], [0.712, 1.709, 19.157], [0.772, 8.668, 19.174], [1.827, 4.571, 14.745], [8.896, 4.099, 15.009], [4.497, 3.976, 12.744], [5.45, 2.085, 13.221], [6.526, 8.102, 12.181], [6.105, 1.107, 15.23], [6.49, 3.251, 17.21], [3.594, 0.716, 14.263], [5.298, 8.367, 14.506], [7.464, 5.227, 16.347], [3.489, 8.731, 18.879], [2.071, 1.891, 17.303], [8.69, 5.045, 18.376], [3.598, 5.603, 15.462]]}, "structure_after_r2SCAN": {"cell_angstrom": [10.5, 10.5, 28.0], "elements": "Si O Si Si Si O O O O Si O O Si O O O O O Si O O Si O O Si Si O Si O Si O O O O Si O O Si O Si O O O Si Si O Si Si Si O Si O O O Si O O O O O O O O Si O O O O O Si O O Hf O Hf O O O O O O Hf O O O Hf Hf O Hf O O Hf Hf Hf O O Hf O Hf O O Hf Hf Hf O Hf O O O Hf O O Hf Hf Hf O O O O O O Hf O O Hf O O O O O O O O O O Hf O O Hf Hf O O O O O Th O O O O O Th O Th O Th", "tags": "000010011100010000011100110110011101101110000110110000111001101111001000221212122212212122222111211121122122221122122121122111222221111112111111111111111111", "positions_angstrom": [[8.664, 9.329, 6.149], [10.185, 8.838, 6.088], [7.684, 6.596, 6.002], [7.259, 2.282, 8.428], [7.874, 8.537, 11.452], [2.057, 10.131, 6.07], [5.978, 1.662, 7.635], [2.628, 5.04, 11.288], [1.267, 0.594, 15.299], [2.732, 2.35, 9.022], [9.453, 3.037, 5.156], [3.985, 9.291, 7.546], [4.941, 5.082, 6.176], [9.901, 1.319, 10.99], [10.035, 4.465, 7.405], [1.264, 8.725, 8.134], [8.048, 9.364, 7.669], [1.68, 3.224, 8.202], [7.469, 8.053, 8.469], [4.461, 0.93, 11.776], [3.274, 7.636, 9.424], [3.987, 10.057, 11.154], [6.226, 5.941, 5.659], [8.746, 0.332, 5.539], [5.223, 4.325, 9.096], [4.162, 5.042, 11.769], [8.416, 2.32, 7.313], [8.272, 1.151, 11.145], [4.11, 3.153, 9.269], [5.539, 1.998, 6.089], [4.389, 0.881, 5.818], [0.453, 6.079, 12.32], [0.728, 7.891, 10.522], [7.685, 1.353, 9.655], [3.386, 0.126, 6.86], [1.991, 2.0, 10.416], [0.473, 4.932, 9.855], [2.026, 5.938, 6.023], [7.872, 10.142, 11.655], [5.151, 7.794, 12.843], [6.734, 3.725, 8.972], [6.88, 1.986, 5.166], [7.811, 8.13, 5.401], [4.512, 8.522, 8.847], [0.859, 4.606, 8.319], [7.552, 2.146, 12.19], [0.813, 1.95, 11.513], [1.22, 8.806, 6.513], [1.025, 4.903, 11.386], [5.128, 5.189, 10.471], [9.922, 4.499, 5.776], [8.8, 5.603, 5.38], [1.813, 5.718, 7.624], [5.887, 7.891, 8.328], [0.208, 7.668, 12.061], [0.553, 3.49, 12.074], [4.43, 6.342, 12.749], [4.932, 5.23, 7.779], [3.539, 5.602, 5.557], [2.48, 9.829, 10.486], [1.285, 1.24, 12.897], [0.9, 5.006, 5.259], [5.004, 9.542, 10.011], [1.892, 8.534, 9.621], [8.08, 8.091, 9.925], [9.114, 7.893, 12.245], [4.967, 3.49, 5.865], [1.839, 7.519, 5.77], [4.02, 8.947, 12.429], [8.409, 1.913, 5.742], [7.998, 6.759, 7.617], [3.024, 1.074, 8.103], [6.747, 4.374, 21.188], [7.859, 2.624, 20.897], [5.128, 9.618, 18.686], [10.58, 9.622, 20.7], [6.043, 3.721, 14.84], [8.189, 0.875, 22.711], [0.856, 2.626, 16.822], [5.38, 0.872, 22.663], [10.579, 2.617, 20.696], [4.083, 9.622, 22.286], [1.294, 6.396, 16.897], [2.61, 9.621, 20.894], [7.86, 9.627, 20.898], [2.53, 7.863, 17.261], [1.495, 0.872, 21.177], [6.065, 4.417, 19.016], [1.497, 7.872, 21.179], [2.938, 7.873, 22.709], [2.938, 0.874, 22.703], [9.335, 2.622, 22.284], [1.497, 4.37, 21.178], [10.428, 2.766, 18.606], [9.294, 1.035, 18.248], [8.968, 9.469, 16.907], [6.748, 7.876, 21.186], [9.149, 6.347, 16.694], [10.561, 6.082, 18.391], [9.296, 7.811, 18.847], [5.331, 9.625, 20.704], [5.28, 6.27, 18.53], [2.205, 9.937, 13.932], [9.334, 9.624, 22.286], [8.191, 4.373, 22.714], [0.696, 2.488, 14.738], [10.632, 0.873, 22.656], [5.381, 4.373, 22.662], [2.609, 6.122, 20.896], [6.744, 0.875, 21.187], [1.344, 9.552, 17.268], [3.921, 6.125, 17.02], [4.083, 6.121, 22.288], [4.081, 2.622, 22.287], [10.376, 9.638, 18.536], [10.578, 6.121, 20.696], [5.381, 7.872, 22.659], [6.561, 7.846, 19.053], [2.938, 4.372, 22.708], [0.992, 8.649, 13.038], [6.643, 0.677, 18.903], [9.337, 6.122, 22.287], [8.191, 7.878, 22.713], [4.166, 3.025, 17.066], [5.496, 2.547, 18.507], [6.563, 6.22, 16.952], [5.33, 6.122, 20.703], [10.633, 4.37, 22.653], [5.33, 2.622, 20.704], [2.61, 2.624, 20.891], [10.633, 7.867, 22.655], [3.942, -0.744, 17.051], [4.163, 0.976, 18.858], [6.409, 9.325, 17.018], [3.005, 8.57, 15.164], [5.071, 9.609, 15.389], [1.164, 4.387, 19.078], [7.859, 6.126, 20.903], [7.663, 0.567, 17.072], [7.951, 7.765, 17.409], [1.22, 0.954, 19.058], [1.293, 7.802, 19.046], [2.28, 3.617, 14.707], [9.381, 3.186, 14.966], [4.445, 3.799, 12.734], [5.726, 2.003, 13.433], [6.451, 7.881, 11.896], [6.569, 0.577, 15.18], [7.069, 2.519, 17.192], [3.989, 0.542, 14.465], [5.658, 8.016, 14.352], [7.969, 4.413, 16.2], [3.998, 7.915, 18.782], [2.572, 1.119, 17.221], [9.206, 4.265, 18.184], [4.055, 4.659, 15.358]]}, "run_times": ["melt and quench of 2 cells with the learned potential PET-MAD, 64 runs (156 atoms): 2,173 to 4,870 s each on 4 vCPUs (AMD EPYC, Intel Xeon).", "r²SCAN relaxation, 128 runs (156 atoms): 116 to 802 s each on 16 vCPUs (AMD EPYC, Intel Xeon).", "HSE06 single point, 4 runs (156 atoms): 356 to 681 s each on 16 vCPUs (AMD EPYC, Intel Xeon)."]}